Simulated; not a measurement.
{"formula": "Cu3VSe2S2", "space_group": "Cmm2", "property": "electric field gradients and quadrupole couplings", "method": {"name": "r²SCAN", "program": "dft", "known_error": "In our tests on 74 crystals, 83 quadrupole couplings of various elements lay typically 10% from the measured ones, and within 25% four times in five, though small ones can be far off."}, "notes": ["The gradients are for atoms at rest. Vzz is the tensor's principal value of largest size. A coupling is the size of eQVzz/h, for the isotope's tabulated quadrupole moment Q (Stone, IAEA, INDC(NDS)-0833, 2021). A site's number counts its element's sites in the structure's order.", "The remaining notes are on the crystal's structure and ground state.", "r²SCAN puts Cu's and Ag's filled d levels too high, so such a compound's gap is typically 0.6 to 1.1 eV too narrow, and can close."], "caution": "Some of these results are doubtful; see the notes after them.", "structure": {"cell": {"a": 7.615, "b": 7.886, "c": 5.475}, "sites": [["Cu", "2a", 0, 0, 0], ["Cu", "4c", 0.25, 0.25, 0.4821], ["V", "2a", 0, 0, 0.4928], ["Se", "4d", 0.2524, 0, 0.7372], ["S", "4e", 0, 0.2274, 0.258]], "relaxed_in": "r²SCAN", "starting_structure": "a calculated one from the Materials Project"}, "values": {"sites": {"Cu1": {"Vzz_1e21_V_per_m2": -1.67, "asymmetry": 0.22, "Vzz_axis": "along c", "isotope": "63Cu", "quadrupole_coupling_size_MHz": 8.9, "highest_NQR_line_MHz": 4.49}, "Cu2": {"Vzz_1e21_V_per_m2": -1.74, "asymmetry": 0.02, "Vzz_axis": "at 44° to its shortest bond (to S)", "isotope": "63Cu", "quadrupole_coupling_size_MHz": 9.25, "highest_NQR_line_MHz": 4.62}, "V": {"Vzz_1e21_V_per_m2": 0.73, "asymmetry": 0.82, "isotope": "51V", "quadrupole_coupling_size_MHz": 0.914, "highest_NQR_line_MHz": 0.182}, "Se": {"Vzz_1e21_V_per_m2": -2.63, "asymmetry": 0.17}, "S": {"Vzz_1e21_V_per_m2": -2.47, "asymmetry": 0.05, "isotope": "33S", "quadrupole_coupling_size_MHz": 4.14, "highest_NQR_line_MHz": 2.07}}}, "ground_state": {"method": "r²SCAN", "program": "dft", "energy_above_hull_meV_per_atom": 0, "magnetic_order": "none"}, "notes_on_the_results": {"notes": ["By Löwdin's projections, Cu1's d orbitals hold 9.71 electrons, and dxy + dx²−y² − (dxz + dyz)/2 − dz² is +0.02, with z along the axis of Vzz; Cu2's d orbitals hold 9.71 electrons, and dxy + dx²−y² − (dxz + dyz)/2 − dz² is +0.03, with z along the axis of Vzz. These counts move charge from anions to cations, so they compare only between sites with like neighbours, and to about 0.03 electron. A positive imbalance makes Vzz more positive, but uneven p orbitals, which aren't counted, often outweigh it.", "Where the asymmetry is near 1, Vzz's sign and axis say little."]}, "run_times": {"this_property": ["r²SCAN single point with electric field gradients (8 atoms, 240 k-points): 20 s on 4 vCPUs (AMD EPYC).", "r²SCAN single point (8 atoms, 240 k-points): 27 s on 4 vCPUs (AMD EPYC).", "Together these used 3.1 vCPU-minutes."]}}